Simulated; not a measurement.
{"series": "Core levels of the products of the adsorption of SiH2I2 on the close-packed faces of bare metals", "what_changes": "the metal", "about": "These values are gathered from the members' own records, and the series may have further members that aren't given here. A pair of members is compared in the methods that have both. The methods disagree on it if two put it in opposite orders, each by more than any stated margin, and it's otherwise too close to tell if one is within that margin. Signs are counted likewise. A percentage is null where the mean size is within the margin. Agreement between methods doesn't show that they're right.", "quantities": [{"quantity": "Si 2p3/2 binding energy from the Fermi level, in eV", "methods_and_checks": ["Plane-wave PAW DFT in VASP 6.6.1, as the difference of total energies with and without a core hole, corrected on a surface for the hole's periodic images. Each functional takes the same structure, which r²SCAN+rVV10 in our DFT code relaxed, mostly from a learned potential's proposal. Each element's binding energies are tied to one measured line, so the functionals' agreement on their size shows little, and it's their changes between members that test them. The runs have a frozen core, and on our test molecules r²SCAN's 2p shifts of Al, Si, P and S were on average 6 to 7% larger than all-electron PySCF's, by up to 0.6 eV, and some metals' were off by as large a share or more. A small shift whose initial- and final-state parts nearly cancel can be off by a larger one. A member with unlike atoms of an element gives the sort that its note names. Unless the quantity names an element, that atom can be of another element from one member to the next, as the one that binds comes first. Outside metals each face has its own zero, its vacuum level, so a change of binding energy between faces includes that of their potentials, and spectra wouldn't show it as it stands. Members can differ in their site and coverage, and their own records have the known errors."], "members": [{"member": "bare Co(0001)", "note": "2p3/2 of Si in SiH, bonded to H, and to 3 Co of the surface; its sort is unchecked against measurements", "r²SCAN": 98.85, "RPBE": 99.0, "PBEsol": 99.14}, {"member": "bare Cu(111)", "note": "2p3/2 of Si in H2ISi, bonded to 2 H and I, and to 3 Cu of the surface; its sort is unchecked against measurements", "r²SCAN": 99.89, "RPBE": 99.93, "PBEsol": 99.98}, {"member": "bare Mo(110)", "note": "2p3/2 of Si, bonded to 4 Mo of the surface; its sort is unchecked against measurements", "r²SCAN": 98.12, "RPBE": 98.26, "PBEsol": 98.46}, {"member": "bare Ru(0001)", "note": "2p3/2 of Si, bonded to 3 Ru of the surface; its sort is unchecked against measurements", "r²SCAN": 98.42, "RPBE": 98.54, "PBEsol": 98.71}, {"member": "bare Rh(111)", "note": "2p3/2 of Si in SiH, bonded to H, and to 3 Rh of the surface; its sort is unchecked against measurements", "r²SCAN": 99.04, "RPBE": 99.13, "PBEsol": 99.23}, {"member": "bare Pd(111)", "note": "2p3/2 of Si in SiH, bonded to H, and to 3 Pd of the surface; its sort is unchecked against measurements", "r²SCAN": 99.42, "RPBE": 99.49, "PBEsol": 99.58}, {"member": "bare Ta(110)", "note": "2p3/2 of Si in SiH, bonded to H, and to 4 Ta of the surface; its sort is unchecked against measurements", "r²SCAN": 98.23, "RPBE": 98.37, "PBEsol": 98.5}, {"member": "bare W(110)", "note": "2p3/2 of Si in SiH2, bonded to 2 H, and to 4 W of the surface; its sort is unchecked against measurements", "r²SCAN": 99.41, "RPBE": 99.48, "PBEsol": 99.57}, {"member": "bare Ir(111)", "note": "2p3/2 of Si in SiH, bonded to H, and to 3 Ir of the surface; its sort is unchecked against measurements", "r²SCAN": 99.57, "RPBE": 99.61, "PBEsol": 99.7}, {"member": "bare Pt(111)", "note": "2p3/2 of Si in SiH, bonded to H, and to 3 Pt of the surface; its sort is unchecked against measurements", "r²SCAN": 99.61, "RPBE": 99.65, "PBEsol": 99.73}], "agreement": {"margin": 0.1, "all methods": {"on_each_member's_sign": {"agree": 10, "disagree": 0}, "on_each_pair's_order": {"agree": 41, "disagree": 0, "too_close_to_tell": 4}}, "RPBE against r²SCAN": {"on_each_member's_sign": {"agree": 10, "disagree": 0}, "on_each_pair's_order": {"agree": 43, "disagree": 0, "too_close_to_tell": 2}, "mean_difference": 0.09, "mean_absolute_difference_as_percent_of_the_mean_size": 0.1, "mean_absolute_difference_in_changes_between_members_as_percent_of_their_mean_size": 7.1}, "PBEsol against r²SCAN": {"on_each_member's_sign": {"agree": 10, "disagree": 0}, "on_each_pair's_order": {"agree": 41, "disagree": 0, "too_close_to_tell": 4}, "mean_difference": 0.204, "mean_absolute_difference_as_percent_of_the_mean_size": 0.2, "mean_absolute_difference_in_changes_between_members_as_percent_of_their_mean_size": 13.8}}}, {"quantity": "shift from free SiH2I2's Si bonded to 2 H and 2 I, in eV", "methods_and_checks": ["Plane-wave PAW DFT in VASP 6.6.1, as the difference of total energies with and without a core hole, corrected on a surface for the hole's periodic images. Each functional takes the same structure, which r²SCAN+rVV10 in our DFT code relaxed, mostly from a learned potential's proposal. Each element's binding energies are tied to one measured line, so the functionals' agreement on their size shows little, and it's their changes between members that test them. The runs have a frozen core, and on our test molecules r²SCAN's 2p shifts of Al, Si, P and S were on average 6 to 7% larger than all-electron PySCF's, by up to 0.6 eV, and some metals' were off by as large a share or more. A small shift whose initial- and final-state parts nearly cancel can be off by a larger one. A member with unlike atoms of an element gives the sort that its note names. Unless the quantity names an element, that atom can be of another element from one member to the next, as the one that binds comes first. Outside metals each face has its own zero, its vacuum level, so a change of binding energy between faces includes that of their potentials, and spectra wouldn't show it as it stands. Members can differ in their site and coverage, and their own records have the known errors."], "members": [{"member": "bare Co(0001)", "note": "2p3/2 of Si in SiH, bonded to H, and to 3 Co of the surface; counted from free SiH2I2's Si bonded to 2 H and 2 I; its sort is unchecked against measurements", "r²SCAN": -4.16, "RPBE": -4.06, "PBEsol": -3.72}, {"member": "bare Cu(111)", "note": "2p3/2 of Si in H2ISi, bonded to 2 H and I, and to 3 Cu of the surface; counted from free SiH2I2's Si bonded to 2 H and 2 I; its sort is unchecked against measurements", "r²SCAN": -3.28, "RPBE": -3.3, "PBEsol": -3.06}, {"member": "bare Mo(110)", "note": "2p3/2 of Si, bonded to 4 Mo of the surface; counted from free SiH2I2's Si bonded to 2 H and 2 I; its sort is unchecked against measurements", "r²SCAN": -5.28, "RPBE": -5.14, "PBEsol": -4.77}, {"member": "bare Ru(0001)", "note": "2p3/2 of Si, bonded to 3 Ru of the surface; counted from free SiH2I2's Si bonded to 2 H and 2 I; its sort is unchecked against measurements", "r²SCAN": -4.55, "RPBE": -4.44, "PBEsol": -4.08}, {"member": "bare Rh(111)", "note": "2p3/2 of Si in SiH, bonded to H, and to 3 Rh of the surface; counted from free SiH2I2's Si bonded to 2 H and 2 I; its sort is unchecked against measurements", "r²SCAN": -3.85, "RPBE": -3.75, "PBEsol": -3.45}, {"member": "bare Pd(111)", "note": "2p3/2 of Si in SiH, bonded to H, and to 3 Pd of the surface; counted from free SiH2I2's Si bonded to 2 H and 2 I; its sort is unchecked against measurements", "r²SCAN": -3.32, "RPBE": -3.27, "PBEsol": -2.99}, {"member": "bare Ta(110)", "note": "2p3/2 of Si in SiH, bonded to H, and to 4 Ta of the surface; counted from free SiH2I2's Si bonded to 2 H and 2 I; its sort is unchecked against measurements", "r²SCAN": -4.91, "RPBE": -4.81, "PBEsol": -4.59}, {"member": "bare W(110)", "note": "2p3/2 of Si in SiH2, bonded to 2 H, and to 4 W of the surface; counted from free SiH2I2's Si bonded to 2 H and 2 I; its sort is unchecked against measurements", "r²SCAN": -3.7, "RPBE": -3.68, "PBEsol": -3.48}, {"member": "bare Ir(111)", "note": "2p3/2 of Si in SiH, bonded to H, and to 3 Ir of the surface; counted from free SiH2I2's Si bonded to 2 H and 2 I; its sort is unchecked against measurements", "r²SCAN": -2.9, "RPBE": -2.89, "PBEsol": -2.63}, {"member": "bare Pt(111)", "note": "2p3/2 of Si in SiH, bonded to H, and to 3 Pt of the surface; counted from free SiH2I2's Si bonded to 2 H and 2 I; its sort is unchecked against measurements", "r²SCAN": -2.63, "RPBE": -2.67, "PBEsol": -2.4}], "agreement": {"margin": 0.1, "all methods": {"on_each_member's_sign": {"agree": 10, "disagree": 0}, "on_each_pair's_order": {"agree": 43, "disagree": 0, "too_close_to_tell": 2}}, "RPBE against r²SCAN": {"on_each_member's_sign": {"agree": 10, "disagree": 0}, "on_each_pair's_order": {"agree": 43, "disagree": 0, "too_close_to_tell": 2}, "mean_difference": 0.057, "mean_absolute_difference_as_percent_of_the_mean_size": 1.8, "mean_absolute_difference_in_changes_between_members_as_percent_of_their_mean_size": 7.0}, "PBEsol against r²SCAN": {"on_each_member's_sign": {"agree": 10, "disagree": 0}, "on_each_pair's_order": {"agree": 43, "disagree": 0, "too_close_to_tell": 2}, "mean_difference": 0.341, "mean_absolute_difference_as_percent_of_the_mean_size": 8.8, "mean_absolute_difference_in_changes_between_members_as_percent_of_their_mean_size": 12.4}}}, {"quantity": "I 3d5/2 binding energy from the Fermi level, in eV", "methods_and_checks": ["Plane-wave PAW DFT in VASP 6.6.1, as the difference of total energies with and without a core hole, corrected on a surface for the hole's periodic images. Each functional takes the same structure, which r²SCAN+rVV10 in our DFT code relaxed, mostly from a learned potential's proposal. Each element's binding energies are tied to one measured line, so the functionals' agreement on their size shows little, and it's their changes between members that test them. The runs have a frozen core, and on our test molecules r²SCAN's 2p shifts of Al, Si, P and S were on average 6 to 7% larger than all-electron PySCF's, by up to 0.6 eV, and some metals' were off by as large a share or more. A small shift whose initial- and final-state parts nearly cancel can be off by a larger one. A member with unlike atoms of an element gives the sort that its note names. Unless the quantity names an element, that atom can be of another element from one member to the next, as the one that binds comes first. Outside metals each face has its own zero, its vacuum level, so a change of binding energy between faces includes that of their potentials, and spectra wouldn't show it as it stands. Members can differ in their site and coverage, and their own records have the known errors."], "members": [{"member": "bare Co(0001)", "note": "3d5/2 of I, bonded to 3 Co of the surface; its sort is unchecked against measurements", "r²SCAN": 619.54, "RPBE": 619.57, "PBEsol": 619.55}, {"member": "bare Cu(111)", "note": "3d5/2 of I, bonded to 3 Cu of the surface; its sort is unchecked against measurements", "r²SCAN": 619.39, "RPBE": 619.46, "PBEsol": 619.45}, {"member": "bare Mo(110)", "note": "3d5/2 of I, bonded to 3 Mo of the surface; its sort is unchecked against measurements", "r²SCAN": 620.19, "RPBE": 620.24, "PBEsol": 620.23}, {"member": "bare Ru(0001)", "note": "3d5/2 of I, bonded to 3 Ru of the surface; its sort is unchecked against measurements", "r²SCAN": 619.89, "RPBE": 619.96, "PBEsol": 619.95}, {"member": "bare Rh(111)", "note": "3d5/2 of I, bonded to 3 Rh of the surface; its sort is unchecked against measurements", "r²SCAN": 619.71, "RPBE": 619.78, "PBEsol": 619.79}, {"member": "bare Pd(111)", "note": "3d5/2 of I, bonded to 3 Pd of the surface; its sort is unchecked against measurements", "r²SCAN": 619.23, "RPBE": 619.33, "PBEsol": 619.34}, {"member": "bare Ta(110)", "note": "3d5/2 of I, bonded to 4 Ta of the surface; its sort is unchecked against measurements", "r²SCAN": 620.43, "RPBE": 620.46, "PBEsol": 620.44}, {"member": "bare W(110)", "note": "3d5/2 of I, bonded to 3 W of the surface; its sort is unchecked against measurements", "r²SCAN": 620.34, "RPBE": 620.38, "PBEsol": 620.37}, {"member": "bare Ir(111)", "note": "3d5/2 of I, bonded to 3 Ir of the surface; its sort is unchecked against measurements", "r²SCAN": 619.86, "RPBE": 619.92, "PBEsol": 619.94}, {"member": "bare Pt(111)", "note": "3d5/2 of I, bonded to 3 Pt of the surface; its sort is unchecked against measurements", "r²SCAN": 619.56, "RPBE": 619.63, "PBEsol": 619.64}], "agreement": {"margin": 0.1, "all methods": {"on_each_member's_sign": {"agree": 10, "disagree": 0}, "on_each_pair's_order": {"agree": 41, "disagree": 0, "too_close_to_tell": 4}}, "RPBE against r²SCAN": {"on_each_member's_sign": {"agree": 10, "disagree": 0}, "on_each_pair's_order": {"agree": 42, "disagree": 0, "too_close_to_tell": 3}, "mean_difference": 0.059, "mean_absolute_difference_as_percent_of_the_mean_size": 0.0, "mean_absolute_difference_in_changes_between_members_as_percent_of_their_mean_size": 5.2}, "PBEsol against r²SCAN": {"on_each_member's_sign": {"agree": 10, "disagree": 0}, "on_each_pair's_order": {"agree": 41, "disagree": 0, "too_close_to_tell": 4}, "mean_difference": 0.056, "mean_absolute_difference_as_percent_of_the_mean_size": 0.0, "mean_absolute_difference_in_changes_between_members_as_percent_of_their_mean_size": 8.1}}}, {"quantity": "shift from free SiH2I2's I bonded to Si, in eV", "methods_and_checks": ["Plane-wave PAW DFT in VASP 6.6.1, as the difference of total energies with and without a core hole, corrected on a surface for the hole's periodic images. Each functional takes the same structure, which r²SCAN+rVV10 in our DFT code relaxed, mostly from a learned potential's proposal. Each element's binding energies are tied to one measured line, so the functionals' agreement on their size shows little, and it's their changes between members that test them. The runs have a frozen core, and on our test molecules r²SCAN's 2p shifts of Al, Si, P and S were on average 6 to 7% larger than all-electron PySCF's, by up to 0.6 eV, and some metals' were off by as large a share or more. A small shift whose initial- and final-state parts nearly cancel can be off by a larger one. A member with unlike atoms of an element gives the sort that its note names. Unless the quantity names an element, that atom can be of another element from one member to the next, as the one that binds comes first. Outside metals each face has its own zero, its vacuum level, so a change of binding energy between faces includes that of their potentials, and spectra wouldn't show it as it stands. Members can differ in their site and coverage, and their own records have the known errors."], "members": [{"member": "bare Co(0001)", "note": "3d5/2 of I, bonded to 3 Co of the surface; counted from free SiH2I2's I bonded to Si; its sort is unchecked against measurements", "r²SCAN": -2.09, "RPBE": -2.24, "PBEsol": -1.99}, {"member": "bare Cu(111)", "note": "3d5/2 of I, bonded to 3 Cu of the surface; counted from free SiH2I2's I bonded to Si; its sort is unchecked against measurements", "r²SCAN": -2.4, "RPBE": -2.52, "PBEsol": -2.28}, {"member": "bare Mo(110)", "note": "3d5/2 of I, bonded to 3 Mo of the surface; counted from free SiH2I2's I bonded to Si; its sort is unchecked against measurements", "r²SCAN": -1.81, "RPBE": -1.91, "PBEsol": -1.68}, {"member": "bare Ru(0001)", "note": "3d5/2 of I, bonded to 3 Ru of the surface; counted from free SiH2I2's I bonded to Si; its sort is unchecked against measurements", "r²SCAN": -1.7, "RPBE": -1.77, "PBEsol": -1.52}, {"member": "bare Rh(111)", "note": "3d5/2 of I, bonded to 3 Rh of the surface; counted from free SiH2I2's I bonded to Si; its sort is unchecked against measurements", "r²SCAN": -1.79, "RPBE": -1.84, "PBEsol": -1.57}, {"member": "bare Pd(111)", "note": "3d5/2 of I, bonded to 3 Pd of the surface; counted from free SiH2I2's I bonded to Si; its sort is unchecked against measurements", "r²SCAN": -2.13, "RPBE": -2.18, "PBEsol": -1.91}, {"member": "bare Ta(110)", "note": "3d5/2 of I, bonded to 4 Ta of the surface; counted from free SiH2I2's I bonded to Si; its sort is unchecked against measurements", "r²SCAN": -1.32, "RPBE": -1.47, "PBEsol": -1.33}, {"member": "bare W(110)", "note": "3d5/2 of I, bonded to 3 W of the surface; counted from free SiH2I2's I bonded to Si; its sort is unchecked against measurements", "r²SCAN": -1.38, "RPBE": -1.52, "PBEsol": -1.36}, {"member": "bare Ir(111)", "note": "3d5/2 of I, bonded to 3 Ir of the surface; counted from free SiH2I2's I bonded to Si; its sort is unchecked against measurements", "r²SCAN": -1.21, "RPBE": -1.32, "PBEsol": -1.07}, {"member": "bare Pt(111)", "note": "3d5/2 of I, bonded to 3 Pt of the surface; counted from free SiH2I2's I bonded to Si; its sort is unchecked against measurements", "r²SCAN": -1.29, "RPBE": -1.43, "PBEsol": -1.18}], "agreement": {"margin": 0.1, "all methods": {"on_each_member's_sign": {"agree": 10, "disagree": 0}, "on_each_pair's_order": {"agree": 38, "disagree": 0, "too_close_to_tell": 7}}, "RPBE against r²SCAN": {"on_each_member's_sign": {"agree": 10, "disagree": 0}, "on_each_pair's_order": {"agree": 38, "disagree": 0, "too_close_to_tell": 7}, "mean_difference": -0.108, "mean_absolute_difference_as_percent_of_the_mean_size": 6.3, "mean_absolute_difference_in_changes_between_members_as_percent_of_their_mean_size": 9.5}, "PBEsol against r²SCAN": {"on_each_member's_sign": {"agree": 10, "disagree": 0}, "on_each_pair's_order": {"agree": 38, "disagree": 0, "too_close_to_tell": 7}, "mean_difference": 0.123, "mean_absolute_difference_as_percent_of_the_mean_size": 7.3, "mean_absolute_difference_in_changes_between_members_as_percent_of_their_mean_size": 18.2}}}, {"quantity": "shift from the substrate's own line, of a surface atom that the species has changed, in eV", "methods_and_checks": ["Plane-wave PAW DFT in VASP 6.6.1, as the difference of total energies with and without a core hole, corrected on a surface for the hole's periodic images. Each functional takes the same structure, which r²SCAN+rVV10 in our DFT code relaxed, mostly from a learned potential's proposal. Each element's binding energies are tied to one measured line, so the functionals' agreement on their size shows little, and it's their changes between members that test them. The runs have a frozen core, and on our test molecules r²SCAN's 2p shifts of Al, Si, P and S were on average 6 to 7% larger than all-electron PySCF's, by up to 0.6 eV, and some metals' were off by as large a share or more. A small shift whose initial- and final-state parts nearly cancel can be off by a larger one. A member with unlike atoms of an element gives the sort that its note names. Unless the quantity names an element, that atom can be of another element from one member to the next, as the one that binds comes first. Outside metals each face has its own zero, its vacuum level, so a change of binding energy between faces includes that of their potentials, and spectra wouldn't show it as it stands. Members can differ in their site and coverage, and their own records have the known errors."], "members": [{"member": "bare Co(0001)", "note": "2p3/2 of surface Co bonded to 9 Co, and to Si of the species; its own record has a doubt; its sort is unchecked against measurements", "r²SCAN": -0.09, "RPBE": -0.13, "PBEsol": -0.15}, {"member": "bare Cu(111)", "note": "2p3/2 of surface Cu bonded to 9 Cu, and to Si of the species; its sort is unchecked against measurements", "r²SCAN": 0.01, "RPBE": 0.0, "PBEsol": 0.0}, {"member": "bare Mo(110)", "note": "3d5/2 of surface Mo bonded to H and 10 Mo, and to Si of the species; its sort is unchecked against measurements", "r²SCAN": -0.12, "RPBE": -0.14, "PBEsol": -0.15}, {"member": "bare Ru(0001)", "note": "3d5/2 of surface Ru bonded to H and 9 Ru, and to Si of the species; its sort is unchecked against measurements", "r²SCAN": -0.3, "RPBE": -0.3, "PBEsol": -0.32}, {"member": "bare Rh(111)", "note": "3d5/2 of surface Rh bonded to 9 Rh, and to Si of the species; its sort is unchecked against measurements", "r²SCAN": -0.4, "RPBE": -0.41, "PBEsol": -0.43}, {"member": "bare Pd(111)", "note": "3d5/2 of surface Pd bonded to 9 Pd, and to Si of the species; its sort is unchecked against measurements", "r²SCAN": 0.76, "RPBE": 0.67, "PBEsol": 0.62}, {"member": "bare Ta(110)", "note": "4f7/2 of surface Ta bonded to H and 10 Ta, and to Si of the species; its sort is unchecked against measurements", "r²SCAN": 0.22, "RPBE": 0.2, "PBEsol": 0.2}, {"member": "bare W(110)", "note": "4f7/2 of surface W bonded to H and 10 W, and to Si of the species; its sort is unchecked against measurements", "r²SCAN": -0.31, "RPBE": -0.29, "PBEsol": -0.3}, {"member": "bare Ir(111)", "note": "4f7/2 of surface Ir bonded to 9 Ir, and to Si of the species; its sort is unchecked against measurements", "r²SCAN": -0.43, "RPBE": -0.43, "PBEsol": -0.42}, {"member": "bare Pt(111)", "note": "4f7/2 of surface Pt bonded to 9 Pt, and to Si of the species; its sort is unchecked against measurements", "r²SCAN": 0.33, "RPBE": 0.26, "PBEsol": 0.23}], "agreement": {"margin": 0.1, "all methods": {"on_each_member's_sign": {"agree": 8, "disagree": 0, "too_close_to_tell": 2}, "on_each_pair's_order": {"agree": 37, "disagree": 0, "too_close_to_tell": 8}}, "RPBE against r²SCAN": {"on_each_member's_sign": {"agree": 8, "disagree": 0, "too_close_to_tell": 2}, "on_each_pair's_order": {"agree": 38, "disagree": 0, "too_close_to_tell": 7}, "mean_difference": -0.024, "mean_absolute_difference_as_percent_of_the_mean_size": 9.4, "mean_absolute_difference_in_changes_between_members_as_percent_of_their_mean_size": 8.9}, "PBEsol against r²SCAN": {"on_each_member's_sign": {"agree": 8, "disagree": 0, "too_close_to_tell": 2}, "on_each_pair's_order": {"agree": 37, "disagree": 0, "too_close_to_tell": 8}, "mean_difference": -0.039, "mean_absolute_difference_as_percent_of_the_mean_size": 14.5, "mean_absolute_difference_in_changes_between_members_as_percent_of_their_mean_size": 12.4}}}]}